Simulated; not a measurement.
{"formula": "V4CrGa4", "space_group": "I4/mmm", "property": "plasma frequency and Fermi velocity", "method": {"name": "r²SCAN", "program": "The DFT code and BoltzTraP2 26.3.1", "known_error": "In our tests on 28 metals, its plasma frequencies missed the measured ones by 13% in the median and were mostly too high, most of all in the magnets Fe and FeSn, at 1.7 and 2.6 times the measured."}, "notes": ["BoltzTraP2 interpolated the bands from 1738 irreducible k-points. The sums over the Fermi surface are at 300 K, without spin–orbit coupling, averaged over magnetic domains. The plasma frequency is Drude's, unscreened. All electrons are taken to have one mean free path λ, which isn't calculated. Correlations that make electrons heavier are left out.", "These are the figures of the magnetic order that is given, and can change much with that order.", "The remaining notes are on the crystal's structure and ground state.", "r²SCAN puts the magnetic metals Cr, Fe and Co too low in energy beside many of their compounds, so one that has been made can seem unstable, most of all where that element is among its competing phases.", "r²SCAN can give a metal moments that are too large, or that the real one lacks, and can choose the wrong order."], "caution": "The crystal's structure or ground state is in some doubt; see the notes after the results.", "values": {"plasma_frequency_eV": 2.01, "rms_fermi_velocity_1e5_m_per_s": 1.97, "resistivity_times_mean_free_path_1e-16_ohm_m2": 26.6, "lowest_plasma_frequency_eV": 1.67, "highest_plasma_frequency_eV": 2.55, "resistivity_times_mean_free_path_along_best_axis_1e-16_ohm_m2": 18.7, "resistivity_times_mean_free_path_along_worst_axis_1e-16_ohm_m2": 33.7}, "structure": {"cell": {"a": 8.779, "c": 3.26}, "sites": [["V", "8i", 0.3381, 0, 0], ["Cr", "2a", 0, 0, 0], ["Ga", "8h", 0.3322, 0.3322, 0]], "relaxed_in": "r²SCAN", "starting_structure": "a calculated one from the Alexandria database"}, "ground_state": {"method": "r²SCAN", "program": "dft", "energy_above_hull_meV_per_atom": 85, "magnetic_order": "antiferromagnetic"}, "notes_on_the_results": {"notes": ["The plasma frequency is 1.67 eV in the ab plane and 2.55 along c, with a root mean square of 2.01. On their own k-mesh, these sums have 0.55 states per eV and atom at the Fermi level.", "The resistivity times λ is 33.7 × 10⁻¹⁶ Ω m² in the ab plane and 18.7 along c, with a harmonic mean of 26.6.", "The remaining notes are on the crystal's structure and ground state.", "In its magnetic order, a distortion strains the crystal by up to 0.7% and shifts atoms by up to 0.04 Å, which is averaged out in the structure that is given."]}, "run_times": {"this_property": ["r²SCAN single point with band energies, 10 runs (18 atoms, 384 k-points, spin-polarised): from 80 s (bands at 316 k-points) to 2.6 min (bands at 579 k-points) on 16 vCPUs (Intel Xeon), summing to 20 min.", "BoltzTraP2, band interpolation and Boltzmann transport, 4 runs (18 atoms, 16 bands): from 5 s (88 irreducible k-points) to 16 s (1,738 irreducible k-points) on 4 vCPUs (Intel Xeon), summing to 32 s.", "Together these used 5.4 vCPU-hours."]}}